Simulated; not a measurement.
{"formula": "GaSiAsSe", "space_group": "P3m1", "property": "band gap", "method": {"name": "HSE06, without phonons or spin–orbit coupling, but for the values that name the coupling", "program": "dft", "known_error": "In our tests on 150 semiconductors to which it gave 1 to 4 eV, HSE06 missed the measured gap by 0.3 eV on average, and was up to about 1 eV too narrow in ionic ones."}, "values": {"band_gap_eV": 1.45, "gap_type": "indirect", "valence_top_at": "A", "conduction_bottom_at": "L", "least_direct_gap_eV": 1.83, "least_direct_gap_at": "A", "band_gap_with_spin_orbit_eV": 1.44}, "structure": {"cell": {"a": 3.72, "c": 7.941}, "sites": [["Ga", "1a", 0, 0, 0], ["Si", "1a", 0, 0, 0.2999], ["As", "1b", "1/3", "2/3", 0.4336], ["Se", "1c", "2/3", "1/3", 0.8538]], "relaxed_in": "r²SCAN+rVV10", "starting_structure": "a calculated one from the Alexandria database"}, "ground_state": {"method": "r²SCAN+rVV10", "program": "dft", "energy_above_hull_meV_per_atom": 39, "band_gap_eV": 1.04, "magnetic_order": "none"}, "notes_on_the_results": {"notes": ["The gap with spin–orbit coupling is HSE06's, less the 0.01 eV that the coupling takes from the gap in r²SCAN on this structure."]}, "run_times": {"this_property": ["HSE06 single point with band energies (4 atoms, 196 k-points, bands at 3 k-points): 19 s on 16 vCPUs (AMD EPYC).", "r²SCAN single point, 2 runs (4 atoms): 6 s (108 k-points) and 11 s (500 k-points) on 4 vCPUs (AMD EPYC).", "r²SCAN single point with band energies, 2 runs (4 atoms, 108 k-points): 9 s (bands at 24 k-points) and 10 s (bands at 70 k-points) on 4 vCPUs (AMD EPYC).", "r²SCAN+SOC single point with band energies (4 atoms, 108 k-points, with a search for the band edges over many further k-points): 10 s on 16 vCPUs (AMD EPYC).", "Together these used 10 vCPU-minutes.", "Of these, the runs added for a study of the band edges with spin–orbit coupling (methods run: r²SCAN, r²SCAN+SOC) used 5.1 vCPU-minutes.", "A calculation may also rest on runs that weren't added for it."]}}